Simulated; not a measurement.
{"formula": "Sr2IrPd3Ge4", "space_group": "P-4m2", "property": "Mössbauer parameters", "of": {"nucleus": "193Ir"}, "method": {"name": "r²SCAN", "program": "dft", "known_error": "These runs use's own PAW data, which differ from the ground state's."}, "notes": ["Spin–orbit coupling is left out, which can move the gradients at and beside Ir. In our tests it moved some heavy elements' by next to nothing, and Bi's in Bi₂Se₃ by over half."], "structure": {"cell": {"a": 4.287, "c": 10.577}, "sites": [["Sr", "2g", 0, 0.5, 0.2532], ["Ir", "1a", 0, 0, 0], ["Pd", "1b", 0.5, 0.5, 0], ["Pd", "2g", 0, 0.5, 0.6318], ["Ge", "1c", 0.5, 0.5, 0.5], ["Ge", "1d", 0, 0, 0.5], ["Ge", "2g", 0, 0.5, 0.8759]], "relaxed_in": "r²SCAN", "starting_structure": "a calculated one from the Alexandria database"}, "values": {"sites": {"Ir": {"isomer_shift_mm_per_s": -0.1, "quadrupole_splitting_mm_per_s": -0.5, "Vzz_1e21_V_per_m2": -3.27, "asymmetry": 0, "Vzz_axis": "along c"}}}, "ground_state": {"method": "r²SCAN", "program": "dft", "energy_above_hull_meV_per_atom": 35, "magnetic_order": "none"}, "notes_on_the_results": {"notes": ["The parameters are for atoms at rest. Velocities are for the γ ray of 73 keV. The splitting has the sign of eQVzz, for the ground level's tabulated quadrupole moment Q of +751 mb (Stone, IAEA, INDC(NDS)-0833, 2021).", "At Ir, a coarser mesh of k-points changes the quadrupole splitting by 0.04 mm/s.", "By Löwdin's projections in the DFT code, Ir's d orbitals hold 8.08 electrons, and dxy + dx²−y² − (dxz + dyz)/2 − dz² is −0.22, with z along the axis of Vzz. These counts move charge from anions to cations, so they compare only between sites with like neighbours, and to about 0.03 electron. A positive imbalance makes Vzz more positive, but uneven p orbitals, which aren't counted, often outweigh it.", "The isomer shift is against Ir metal, from the density at the nucleus by a straight line that is fitted to the measured shifts of 7 sites. So few sites make the known error itself unsure, and five of them are complex ions, which we calculated in salts of our own choice."]}, "run_times": {"this_property": ["r²SCAN single point with electric field gradients (10 atoms, 2,000 k-points): 3.7 min on 4 vCPUs (Intel Xeon).", "r²SCAN single point with electric field gradients on a coarser k-mesh as a check (10 atoms, 968 k-points): 81 s on 4 vCPUs (Intel Xeon).", "r²SCAN single point (10 atoms, 432 k-points): 54 s on 4 vCPUs (Intel Xeon).", "Together these used 24 vCPU-minutes."]}}